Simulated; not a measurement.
{"formula": "Ba2Lu2O5", "space_group": "Ima2", "property": "electronic permittivity and Born charges", "method": {"name": "HSE06 perturbation theory, with the ions held, on the structure from r²SCAN", "program": "dft", "known_error": "In our tests of HSE06 on 19 crystals without moments, the electronic permittivity was typically 2% from the measured one, and at worst 35% too low."}, "notes": ["The indices and the reflectance, at normal incidence, hold well below the gap and above the vibrations, and the polarisability is by Clausius and Mossotti's relation. A single permittivity is a mean over directions, and the single index and the reflectance follow from the mean electronic permittivity. The principal indices are listed lowest first, and the birefringence is their spread.", "Tensors have x along a and y in the plane of a and b, and a Born tensor is that of the atom at its site's listed position, with a row for each direction of the field. An element's sites are numbered in the structure's order.", "The structure's stability wasn't tested in HSE06.", "The remaining notes are on the crystal's structure and ground state.", "The gap in r²SCAN is typically 20 to 30% too narrow, by our tests."], "caution": "The crystal's structure or ground state is in some doubt; see the notes after the results.", "structure": {"cell": {"a": 16.55, "b": 6.312, "c": 6.132}, "sites": [["Ba", "8c", 0.1071, 0.0222, 0], ["Lu", "4a", 0, 0, 0.4933], ["Lu", "4b", 0.25, 0.5691, 0.0316], ["O", "4b", 0.25, 0.6412, 0.3651], ["O", "8c", 0.0113, 0.7456, 0.2461], ["O", "8c", 0.1373, 0.0642, 0.4721]], "relaxed_in": "r²SCAN", "starting_structure": "a calculated one from the Open Quantum Materials Database"}, "values": {"electronic_permittivity": 3.55, "refractive_index": 1.88, "principal_refractive_indices": [1.882, 1.883, 1.889], "birefringence": 0.007, "reflectance_below_the_gap": 0.094, "electronic_polarisability_Å3_per_formula_unit": 17.6, "electronic_permittivity_tensor": [[3.55, 0, 0], [0, 3.57, 0], [0, 0, 3.54]], "born_charges_e": [{"site": "Ba", "mean": 2.62, "tensor": [[2.47, 0, -0.08], [-0.05, 2.82, 0.04], [-0.09, 0.06, 2.57]]}, {"site": "Lu1", "mean": 3.74, "tensor": [[3.36, 0.24, 0], [0, 4.03, 0], [0, 0, 3.84]]}, {"site": "Lu2", "mean": 3.04, "tensor": [[3.74, 0, 0], [0, 2.54, -0.05], [0, -0.2, 2.84]]}, {"site": "O1", "mean": -2.2, "tensor": [[-2.01, 0, 0], [0, -2.04, -0.49], [0, -0.57, -2.55]]}, {"site": "O2", "mean": -2.55, "tensor": [[-1.88, 0.01, 0], [0, -2.97, -0.43], [0, -0.42, -2.8]]}, {"site": "O3", "mean": -2.36, "tensor": [[-3.13, 0.52, -0.19], [0.4, -2.12, 0.04], [-0.16, 0.03, -1.83]]}]}, "ground_state": {"method": "r²SCAN", "program": "dft", "energy_above_hull_meV_per_atom": 36, "magnetic_order": "none"}, "notes_on_the_results": {"notes": ["The remaining notes are on the crystal's structure and ground state.", "Another structure of this formula, one built by analogy in space group Pbam, lies 6 meV per atom below the crystal."]}, "run_times": {"this_property": ["HSE06 single point (18 atoms, 16 k-points): 34 s on 16 vCPUs (AMD EPYC).", "HSE06 DFPT permittivity and Born charges with their ground state (18 atoms, 16 k-points): 12 min on 16 vCPUs (AMD EPYC).", "Together these used 3.5 vCPU-hours."]}}